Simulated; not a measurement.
{"reaction": "GaMe3(CO) → GaMe3 + CO", "what": "Loss of CO from carbonyltrimethylgallium as a neutral molecule, in the gas", "ligands": {"Me": "methyl", "CO": "carbonyl"}, "about": "Each species is calculated as one uncharged molecule in vacuum, in its lowest form found, whatever its form in a real solid, liquid or vapour. Molecules are chosen to fill series, and some have never been made.", "series": ["Loss of CO from MMe3(CO) as a neutral molecule, in the gas", "Loss of L from GaMe3L as a neutral molecule, in the gas", "Loss of CO from Ga(CO)Z3 as a neutral molecule, in the gas"], "method": {"program": "The DFT code, in Gaussian basis sets, with all electrons and scalar relativity (X2C).", "structures": "Shapes, conformers and spins were searched with the learned potential OrbMol-v2. The lowest few of each spin were then relaxed in PBE0-D3(BJ), which also gave the harmonic vibrations. That used x2c-TZVPPall on C and H, and the energies' basis on other atoms.", "energies": "Single points on those structures, each with a search for lower electronic states, in x2c-TZVPPall (quadruple zeta from K on) with added diffuse functions, and with no counterpoise correction. Open shells are unrestricted, and so is a singlet where that lowers it. Each species has the spin that is lowest in ωB97M-V, which is the main method. ωB97M(2) is a double hybrid.", "CCSD(T)": "On restricted Hartree–Fock orbitals, in x2c-TZVPPall, plus MP2's change on going to x2c-QZVPPall with added diffuse functions. Hf to Hg instead have cc-pwCVTZ-PP and cc-pwCVQZ-PP, with core potentials. The valence is correlated, with any shells just under it, and the rest is frozen. It isn't extrapolated to a complete basis.", "thermal_terms": "An ideal gas at 1 bar, of rigid rotors with PBE0-D3(BJ)'s unscaled harmonic vibrations. The entropy of modes under about 100 cm⁻¹ is damped by Grimme's formula. Only one conformer counts, so entropies and free energies of floppy molecules are rough. All the methods share these terms, and the spin–orbit shift.", "charges_and_bond_orders": "Intrinsic charges and spin populations come from the DFT code's own form of intrinsic atomic orbitals, and bond orders are Wiberg–Mayer indices in similar orbitals.", "spin_orbit_coupling": "Only degenerate radicals' first-order lowering is counted, from their PBE0 orbitals, or for a free atom from the DFT code's built-in PBE atom."}, "check_against_measurements": "On 25 measured binding enthalpies of neutral ligands (mostly CO on transition metals, and amines and ethers on group 13), ωB97M-V is off by a mean of 13 kJ/mol (12%), and misses the marks that were set beforehand. Its changes between like molecules are 52% off, and 23 of the 27 clear ones have the right sign. The other methods' mean errors are PBE0-D3(BJ) 14% (a miss), r²SCAN-D4 17% (a miss), ωB97M(2) 27% (a miss), CCSD(T) 9.9% on 18. CCSD(T)'s leaves out 2 cases with a free Cu atom or opposed spins, withheld by a rule made after this check showed that such values can be far off.", "check_of_the_search": "Of 139 random reactions that were searched again, with 2.5 times the effort and other random starts, 0 of 263 species and 2 of 32 saddles came out over 4 kJ/mol lower. The largest fall in a barrier was 41 kJ/mol (13%). The reaction enthalpies moved by a mean of 0.1 kJ/mol (0.04%). That leaves out 1 whose repeat hadn't ended.", "products_less_reactants": {"enthalpy_at_298_K_kJ_per_mol": {"ωB97M-V": 14.3, "PBE0-D3(BJ)": 18.6, "r²SCAN-D4": 21.2, "ωB97M(2)": 16.5, "CCSD(T)": 15.7}, "agreement": "The 5 values agree on its sign. They span 7 kJ/mol, or 48% of ωB97M-V's.", "its_parts_kJ_per_mol": {"ωB97M-V electronic energy": 19.4, "spin–orbit shift": 0.0, "PBE0-D3(BJ) zero-point energy": -5.8, "heating to 298 K": 0.7}, "PBE0-D3(BJ)_entropy_at_298_K_J_per_mol_K": 131, "ωB97M-V_Gibbs_energy_at_1_bar_kJ_per_mol": {"298 K": -25, "500 K": -52, "700 K": -78}, "D3(BJ)_dispersion's_part_of_PBE0's_value_kJ_per_mol": 6.9}, "the_broken_bond_in_PBE0-D3(BJ)": {"ligand": "CO", "distances_Å": {"Ga–C": 2.413}, "bond_order": 0.38, "relaxed_force_constant_N_per_m": 10, "ligand's_intrinsic_charge_e": 0.19, "ligand's_Bader_charge_e": 0.02, "electronic_energy_to_part_the_unrelaxed_fragments_kJ_per_mol": 27, "their_relaxation_afterwards_kJ_per_mol": {"the rest": -4, "the ligand": 0}}, "ceilings_on_the_rate": {"method": "A rough ceiling, as no path was searched: the equilibrium constant, times the rate at which the two products would rejoin if every collision of hard spheres 5 Å across did so, and at most kT/h. A barrier to rejoining, a change of spin or the need to line up makes the real rate lower, perhaps by powers of ten. It's the forward rate alone, in the high-pressure limit, so a small molecule at a reactor's pressure can be far slower, and a surface far faster. The rates aren't checked against measurements, and an error of 10 kJ/mol changes one 8-fold at 300 °C. The methods share their entropies, whose error can be tenfold too, and isn't in the spread.", "200 °C": "In every method it's at the cap that kT/h sets, 10^13.0 per s, so the energies don't limit it.", "300 °C": "In every method it's at the cap that kT/h sets, 10^13.1 per s, so the energies don't limit it.", "400 °C": "In every method it's at the cap that kT/h sets, 10^13.1 per s, so the energies don't limit it."}, "species": [{"species": "GaMe3(CO)", "name": "carbonyltrimethylgallium", "formula": "C4H9GaO", "spin": "singlet", "starts_relaxed": {"by the learned potential": 32, "by DFT, until clearly higher": 4}, "in_PBE0-D3(BJ)": {"bonds_to_the_centre": [{"ligand": "Me", "count": 3, "distances_Å": {"Ga–C": 1.974}, "bond_order": 0.86, "relaxed_force_constant_N_per_m": 210, "ligand's_intrinsic_charge_e": -0.33}, {"ligand": "CO", "count": 1, "distances_Å": {"Ga–C": 2.413}, "bond_order": 0.38, "relaxed_force_constant_N_per_m": 10, "ligand's_intrinsic_charge_e": 0.19}], "angles_degrees": {"C–Ga–C": [95, 119]}, "centre's_charge_e": {"intrinsic": 0.79, "Bader": 1.33}, "dipole_moment_D": 1.31, "highest_filled_level_eV": -7.25, "orbital_gap_eV": 5.71, "zero_point_energy_kJ_per_mol": 298.2, "entropy_at_298_K_J_per_mol_K": 429, "strongest_harmonic_infrared_bands_[cm⁻¹,km/mol]": [[570, 77], [747, 90], [772, 98], [2256, 165], [3136, 47]], "atoms_Å": "Ga 0.000 0.000 0.000; C -1.135 1.591 -0.281; H -0.897 2.022 -1.257; H -0.956 2.365 0.468; H -2.199 1.346 -0.285; C -0.528 -1.717 -0.818; H -1.610 -1.867 -0.806; H -0.052 -2.570 -0.332; H -0.211 -1.721 -1.865; C 1.858 0.239 0.623; H 1.951 1.047 1.351; H 2.483 0.502 -0.236; H 2.271 -0.673 1.057; C -0.892 -0.520 2.181; O -1.308 -0.765 3.192"}}, {"species": "GaMe3", "name": "trimethylgallium (TMGa)", "formula": "C3H9Ga", "spin": "singlet", "starts_relaxed": {"by the learned potential": 16, "by DFT, until clearly higher": 1}, "in_PBE0-D3(BJ)": {"bonds_to_the_centre": [{"ligand": "Me", "count": 3, "distances_Å": {"Ga–C": 1.963}, "bond_order": 0.87, "relaxed_force_constant_N_per_m": 228, "ligand's_intrinsic_charge_e": -0.32}], "angles_degrees": {"C–Ga–C": [119, 120, 121]}, "centre's_charge_e": {"intrinsic": 0.96, "Bader": 1.32}, "dipole_moment_D": 0.02, "highest_filled_level_eV": -7.41, "orbital_gap_eV": 6.9, "zero_point_energy_kJ_per_mol": 279.1, "entropy_at_298_K_J_per_mol_K": 363, "strongest_harmonic_infrared_bands_[cm⁻¹,km/mol]": [[578, 88], [742, 48], [769, 67], [778, 57], [1222, 43]], "atoms_Å": "Ga 0.000 0.000 0.000; C -1.648 0.258 -1.034; H -2.503 -0.160 -0.495; H -1.580 -0.283 -1.982; H -1.853 1.307 -1.251; C 1.175 1.512 0.440; H 2.030 1.514 -0.244; H 1.577 1.424 1.451; H 0.670 2.474 0.342; C 0.517 -1.806 0.576; H 0.737 -1.819 1.646; H -0.250 -2.553 0.368; H 1.435 -2.108 0.063"}}, {"species": "CO", "name": "carbon monoxide", "formula": "CO", "smiles": "[C-]#[O+]", "spin": "singlet"}], "run_times": ["search over shapes, conformers and spins, with the learned potential OrbMol-v2, 3 runs (2 to 15 atoms): 11 to 76 s each on 4 vCPUs (AMD EPYC, Intel Xeon).", "PBE0-D3(BJ) relaxations and vibrations, in the DFT code (15 atoms): 152 s on 8 vCPUs (AMD EPYC).", "single points in four functionals, with PBE0's charges and bond orders, in the DFT code (15 atoms): 84 s on 8 vCPUs (AMD EPYC).", "PBE0-D3(BJ) relaxations and vibrations, in the DFT code, 2 runs (2 to 13 atoms): 6 to 44 s each on 4 vCPUs (AMD EPYC).", "single points in four functionals, with PBE0's charges and bond orders, in the DFT code, 2 runs (2 to 13 atoms): 9 to 55 s each on 4 vCPUs (AMD EPYC).", "CCSD(T) in a triple-zeta basis, and MP2 in a quadruple-zeta one, in the DFT code, 2 runs (13 to 15 atoms): 19 to 69 s each on 16 vCPUs (AMD EPYC).", "CCSD(T) in a triple-zeta basis, and MP2 in a quadruple-zeta one, in the DFT code (2 atoms): 3 s on 4 vCPUs (AMD EPYC).", "PBE0-D3(BJ) single points of the two unrelaxed fragments, in the DFT code (13 atoms): 7 s on 4 vCPUs (AMD EPYC)."]}